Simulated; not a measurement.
{"step": "Ru(CH2CHCHCH2)(CO)3* → Ru(CH2CHCHCH)(CO)3* + H*", "face": "Ru(0001)", "about": "Part of a network of reactions for the thermal atomic layer deposition of Ru on itself. The slab was cut from the crystal at rev-vdW-DF2's lattice (a = 2.711, c = 4.276 Å), and is 6.4 Å thick, with its lowest 50% of atoms held. In rev-vdW-DF2's tests of this slab with Cl, CO and an adatom, a finer k-mesh than the energies' moved an energy of adsorption by up to 0.01 eV (0.5%), a wider cell (where the site was the same) by 0.01 eV (0.6%), and more held layers by 0.07 eV (3.3%), where the percentages are of those energies' mean size.", "method": "Plane-wave PAW DFT in our DFT code. rev-vdW-DF2 made the structures and vibrations, from starts that learned potentials proposed, and r²SCAN+rVV10, optB88-vdW and RPBE are single points on those structures. optB88-vdW is close kin to rev-vdW-DF2, so their agreement shows little, and RPBE has no dispersion, so it binds large fragments too weakly. A star marks what is adsorbed. Each fragment is alone in its cell on a clean face, where a film that grows is crowded and rough. Energies are electronic, with no zero-point energy unless they say so. The slab is Ru100, with its lowest 50 atoms held, in a cell of 1.59 nm² by 25 Å, with a dipole correction. Its k-mesh is 2×2 shifted for structures and 3×3 shifted for energies, which are extrapolated from a Gaussian smearing of 0.2 eV. Each energy had a search for lower electronic states. rev-vdW-DF2's also tested for a magnet, and the other methods have spin only where it found one. Wavenumbers are with the slab held still, so by the reduced mass the stretch of a bond to one of its atoms is too low, by up to about half where that atom is much the lighter. Reactants and products are each at their lowest found, and apart, from runs that aren't among those timed here. For a metal complex that any cycle doses, a whole silane, H2, O2, O3 and N2O, that is only among the forms in which it lands from the gas. Free molecules and solids were relaxed in rev-vdW-DF2 too, in cells and meshes of their own, and each method has one cutoff for them and the slab. Atoms count as bonded within 1.22 times the sum of their covalent radii plus 0.1 Å, and hollows of different stacking aren't told apart.", "search": "The learned potential PET-MAD began 18 scans and 40 guesses with the bonds half made, and refined the lowest, which it also tried at 24 other places. Another learned potential climbed from 32 copies of the lowest tops. DFT tried 1 of the lowest paths, and a lower one may exist. Moves between sites and conformers are taken to be faster than the step. One calculator jumped between all these structures, which is the likely cause of any warning on its trajectory's energy.", "known_errors": ["Against 15 barriers of small molecules on Ru, Rh, Ir and NiAl, derived from measurements (three are those of functionals that match molecular beams, one of them RPBE), the mean absolute error was 0.41 eV (46% of the mean size) in rev-vdW-DF2, 0.50 (55%) in r²SCAN+rVV10, 0.35 (39%) in optB88-vdW and 0.16 (18%) in RPBE. On average rev-vdW-DF2 put the 7 from the gas 0.56 eV (77%) too low, the 5 splittings on the surface 0.29 eV (31%) too low and the 3 recombinations 0.28 eV (22%) too high. In rev-vdW-DF2, 29 differences between them of over 0.2 eV (0.87 on average) were 58% off, and 86% had the right sign. So rev-vdW-DF2 missed our pass mark (0.2 eV and 25%, with differences under 50% off and 85% right in sign). RPBE met it. Trends between faces are barely tested. No measured case had a halogen, a precursor or a large ligand, or was on Mo or a silicide.", "In all 26 whole reactions that were checked against tabulated enthalpies (of metal halides, carbonyls and RuO₄), all four methods put the way from the gaseous precursor to the film too far uphill, by a mean 1.6 to 1.9 eV a molecule (47% to 57% of the mean size). Their spread doesn't show this error, and how it's shared among the steps is unknown.", "A random 162 steps were searched again on PET-MAD alone, about three times as hard and from another seed. In rev-vdW-DF2 its top was over 0.1 eV lower (about 14% of a typical barrier) in 24, and that much higher in 11. Only 10 of the lower ones were converged saddles that lead to the products, and those were at most 0.5 eV lower.", "As a test of the program alone, VASP made r²SCAN+rVV10 single points on the same structures for 1099 steps of smaller fragments without spin. Its barriers differed from our DFT code's by a mean 0.004 eV (0.6% of their mean size), and by at most 0.03."], "outcome": "The top is a saddle that was converged on DFT's forces, with a negative curvature along its mode. DFT relaxations from its two sides gave the structures before and after it. Those could stop at 0.05 eV/Å, so either may be a shelf and no true minimum.", "top_above_the_reactants_eV": {"rev-vdW-DF2": 0.29, "r²SCAN+rVV10": 0.3, "optB88-vdW": 0.34, "RPBE": 0.33, "range": "0.05 eV, 16% of their mean size (0.05 eV without RPBE)"}, "top_above_the_free_molecule_eV": {"rev-vdW-DF2": -3.93, "r²SCAN+rVV10": -4.58, "optB88-vdW": -3.66, "RPBE": -1.28, "range": "3.30 eV, 98% of their mean size (0.92 eV without RPBE)", "signs": "agree"}, "reaction_energy_eV": {"rev-vdW-DF2": -0.32, "r²SCAN+rVV10": -0.36, "optB88-vdW": -0.26, "RPBE": -0.28, "range": "0.10 eV, 33% of their mean size (0.10 eV without RPBE)", "signs": "agree"}, "rates": {"about": "By transition-state theory, at kT/h over the highest in free energy of the top and the two sides, with no tunnelling, diffusion or count of equivalent paths. Where two fragments meet, a constant is per site, and is to be multiplied by both coverages. The adsorbate's atoms vibrate harmonically on a rigid slab, with imaginary modes and those under 50 cm⁻¹ raised to that, which understates the entropy of what is loosely bound.", "°C": [200, 300, 400], "forward": {"rev-vdW-DF2_zero_point_change_to_the_top_eV": -0.14, "rev-vdW-DF2_prefactor_over_the_top_at_300_°C_per_s": "7.9e+12", "log10_rate_constant_per_s": {"rev-vdW-DF2": [11.2, 11.6, 11.8], "r²SCAN+rVV10": [11.2, 11.5, 11.8], "optB88-vdW": [10.7, 11.1, 11.4], "RPBE": [10.8, 11.3, 11.6], "range": [0.5, 0.5, 0.4], "range_without_RPBE": [0.5, 0.5, 0.4]}}, "backward": {"rev-vdW-DF2_zero_point_change_to_the_top_eV": 0.0, "rev-vdW-DF2_prefactor_over_the_top_at_300_°C_per_s": "1.1e+13", "log10_rate_constant_per_s": {"rev-vdW-DF2": [6.5, 7.7, 8.5], "r²SCAN+rVV10": [6.0, 7.3, 8.2], "optB88-vdW": [6.6, 7.7, 8.6], "RPBE": [6.5, 7.7, 8.5], "range": [0.6, 0.4, 0.4], "range_without_RPBE": [0.6, 0.4, 0.4]}}, "from_the_gas": {"about": "Of an ideal gas that is trapped at every collision, and then either leaves or takes this step, on 15 sites a nm².", "collisions_per_site_and_s_at_10_Pa": [5200.0, 4700.0, 4400.0], "log10_chance_per_collision": {"rev-vdW-DF2": [0.0, 0.0, 0.0], "r²SCAN+rVV10": [0.0, 0.0, 0.0], "optB88-vdW": [0.0, 0.0, 0.0], "RPBE": [0.0, 0.0, 0.0], "range": [0.0, 0.0, 0.0], "range_without_RPBE": [0.0, 0.0, 0.0]}}}, "in_rev-vdW-DF2": {"apart": {"Ru(CH2CHCHCH2)(CO)3*": "Ru to 3 Ru; C to 1 Ru (×3); C to 3 Ru (×2); H to 1 Ru", "Ru(CH2CHCHCH)(CO)3*": "Ru to 3 Ru; C to 3 Ru (×2); H to 1 Ru; C to 1 Ru (×3)", "H*": "H to 3 Ru"}, "along_the_path": {"before": {"eV_against_the_top_on_the_structures_mesh": -0.3, "parting_C9–H10_Å": 1.15, "bonded": "Ru to 3 Ru; C to 1 Ru (×3); C to 3 Ru (×2); H to 1 Ru"}, "top": {"eV_against_the_top_on_the_structures_mesh": 0.0, "parting_C9–H10_Å": 1.58, "bonded": "Ru to 3 Ru; C to 1 Ru (×3); C to 3 Ru (×2); H to 1 Ru (×2)"}, "after": {"eV_against_the_top_on_the_structures_mesh": -0.6, "parting_C9–H10_Å": 3.09, "bonded": "Ru to 3 Ru; C to 1 Ru (×3); C to 3 Ru (×2); H to 3 Ru; H to 1 Ru"}}, "at_the_top": {"bonds_to_the_slab_Å": {"Ru1–Ru(s)": [2.54, 2.68, 2.8], "C7–Ru(s)": [2.23], "C9–Ru(s)": [2.09, 2.15, 2.22], "H10–Ru(s)": [1.68], "H11–Ru(s)": [1.99], "C12–Ru(s)": [2.11], "C14–Ru(s)": [1.93], "C16–Ru(s)": [2.03, 2.1, 2.12]}, "own_bonds_Å": {"Ru1–C2": 2.2, "Ru1–C5": 2.44, "C2–C5": 1.4, "C5–C7": 1.45, "C7–C9": 1.45, "C9–H11": 1.16, "Ru1–C12": 1.95, "C12–O13": 1.19, "Ru1–C14": 2.18, "C14–O15": 1.18, "Ru1–O17": 2.22, "C16–O17": 1.25}, "bader_charge_e": -1.24, "bader_charges_e": {"Ru1": 0.63, "C2": -0.12, "C5": -0.06, "C7": -0.09, "C9": -0.35, "C12": 0.7, "O13": -1.11, "C14": 0.72, "O15": -1.09, "C16": 0.38, "O17": -1.08}, "work_function_eV": {"clean": 5.29, "with_it": 5.12}, "d_band_centre_of_the_bonded_atoms_when_clean_eV": -1.46, "largest_move_of_a_slab_atom_Å": 0.17, "wavenumbers_cm-1": "841i 59 71 87 100 155 159 171 183 191 203 226 253 272 307 308 349 364 373 389 403 416 436 446 457 471 482 500 597 747 791 841 908 919 931 1087 1149 1181 1210 1270 1388 1400 1473 1728 1795 1801 2363 2998 3013 3019 3111", "structure_Å": "Ru1 0.00 0.00 2.19; C2 -1.23 0.65 3.90; H3 -1.26 -0.25 4.52; H4 -0.76 1.53 4.34; C5 -2.20 0.81 2.90; H6 -2.88 -0.03 2.69; C7 -2.45 2.06 2.21; H8 -1.80 2.89 2.51; C9 -3.66 2.42 1.51; H10 -3.86 3.97 1.77; H11 -4.63 1.95 1.93; C12 0.72 1.81 2.15; O13 1.13 2.66 2.87; C14 1.96 -0.94 2.07; O15 2.44 -1.19 3.13; C16 -1.01 -2.32 1.38; O17 -0.80 -2.03 2.58; Ru(s) 0.38 1.61 0.08; Ru(s) 1.76 -0.77 0.16; Ru(s) -1.00 -0.73 -0.02; Ru(s) -2.34 1.59 0.04; Ru(s) -5.08 1.55 0.04; Ru(s) -3.72 3.96 0.10; Ru(s) -2.37 -3.12 0.10; Ru(s) 0.40 -3.16 0.07"}}, "notes": ["Whatever has over nine atoms other than H is in a wider cell than the rest. Each energy is taken against its own cell's clean slab."], "doubts": ["Some of these results are doubtful; see the notes after them."], "notes_on_the_results": {"doubts": ["Ru(CH2CHCHCH2)(CO)3* has a ligand that touches its Ru only by another atom than the usual C, which is 2.66 Å away.", "Ru(CH2CHCHCH)(CO)3* has a ligand that touches its Ru only by another atom than the usual C, which is 2.66 Å away."]}, "run_times": ["a search for a fragment's poses with the learned potential PET-MAD (117 atoms): 2,322 s on 16 vCPUs (AMD EPYC).", "a search for a step's saddles with the learned potential PET-MAD (117 atoms): 1,916 s on 16 vCPUs (AMD EPYC).", "rev-vdW-DF2 search for a saddle and its ends in our DFT code, with the learned potential PET-MAD choosing the steps (117 atoms): 1,308 s on 16 vCPUs (AMD EPYC).", "rev-vdW-DF2 relaxation of a slab in our DFT code (100 atoms): 82 s on 16 vCPUs (AMD EPYC).", "rev-vdW-DF2 single point on a slab in our DFT code, with a search for lower electronic states, 3 runs (100 to 117 atoms): 47 to 1,161 s each on 16 vCPUs (AMD EPYC).", "r²SCAN+rVV10 single point on a slab in our DFT code, with a search for lower electronic states, 2 runs (100 to 117 atoms): 266 to 439 s each on 16 vCPUs (AMD EPYC).", "optB88-vdW single point on a slab in our DFT code, with a search for lower electronic states, 2 runs (100 to 117 atoms): 78 to 131 s each on 16 vCPUs (AMD EPYC).", "RPBE single point on a slab in our DFT code, with a search for lower electronic states, 2 runs (100 to 117 atoms): 54 to 123 s each on 16 vCPUs (AMD EPYC).", "searches for saddles and their ends with a learned potential, and not DFT (117 atoms): 19 s on one shared H100.", "rev-vdW-DF2 force constants of an adsorbate by finite differences in our DFT code, 3 runs (117 atoms): 1,216 to 1,552 s each on 16 vCPUs (AMD EPYC)."]}